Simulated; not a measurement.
{"formula": "LaCu2Ga", "space_group": "R-3m", "property": "optical response and colour of a metal", "method": {"name": "r²SCAN", "program": "dft", "known_error": "In our tests on 21 metals, its reflectance near 633 nm missed the measured one by 4 percentage points in the median, but by 19 to 28 in copper, TiN and AuAl₂, and in an earlier test by 38 in VN."}, "notes": ["The spectrum is that of independent particles, without local fields or spin–orbit coupling. The free electrons' damping isn't calculated, but taken as 0.1 eV. The transitions between bands are smeared by 0.1 eV, and their lifetimes, which would smooth peaks and dips, are left out.", "A reflectance is a flat surface's at normal incidence, and the colour is that of its mirror reflection in daylight. They and ε are means over polarisations. The film is free-standing and has that mean ε, and the sunlight is AM1.5G. The sphere is far smaller than the wavelength, and a value for a range is a mean over photon energy.", "r²SCAN puts the filled d bands of Cu too high, so any transitions from them begin too low, in a true metal by some tenths of an eV. r²SCAN misplaces the f levels of La, so the transitions from or to them are unreliable.", "The lowest plasmon is taken as the first energy at which ε₁ rises through zero with an ε₂ under 2, or under 5 if that zero is sharp. The strongest peak of energy loss can lie far higher. Over 8 eV ε₁ often grazes zero, so the plasmon can be many eV wide, and another zero could have counted. Its energy hasn't been tested against measurement."], "structure": {"cell": {"a": 4.231, "c": 15.083}, "sites": [["La", "3a", 0, 0, 0], ["Cu", "6c", 0, 0, 0.1975], ["Ga", "3b", 0, 0, 0.5]], "relaxed_in": "r²SCAN", "starting_structure": "a calculated one from the Alexandria database"}, "values": {"unscreened_plasma_energy_of_free_electrons_eV": 4.84, "least_unscreened_plasma_energy_over_polarisations_eV": 3.58, "polarisation_of_plasmon_and_onset": "across c", "lowest_plasmon_eV": 12.45, "interband_onset_eV": null, "reflectance_percent": {"450 nm": 46, "550 nm": 51, "633 nm": 60, "650 nm": 61}, "permittivity_at_633_nm": {"ε1": -7.0, "ε2": 13}, "interband_ε2": {"0.5 eV": 61, "0.75 eV": 44, "1 eV": 31, "1.25 eV": 22, "1.5 eV": 21, "2 eV": 12, "3 eV": 7.5, "5 eV": 6.4}, "plasmonic_quality_−ε1/ε2_at_633_nm": 0.56, "colour_CIELAB": {"L*": 78, "a*": 4, "b*": 8, "C*": 8}, "sunlight_absorbed_by_an_opaque_piece_percent": 38, "daylight_through_a_10_nm_film_percent": 37, "width_of_hyperbolic_range_eV": 0.0, "absorption_of_a_small_sphere_in_water_um2_per_um3": {"400 to 700 nm": 25, "700 to 1350 nm": 5.2}, "mean_interband_ε2_from_800_to_2500_nm": 33}, "ground_state": {"method": "r²SCAN", "program": "dft", "energy_above_hull_meV_per_atom": 46, "magnetic_order": "none"}, "notes_on_the_results": {"notes": ["The free electrons' plasma energy is 4.84 eV (5.4 across c and 3.6 along c). The plasmon is given for light polarised across c, where the crystal conducts best. That polarisation's ε₁ first rises through zero at 3.44 eV, but with an ε₂ of 6.3 that is too damped to count as a plasmon. The lowest zero that is sharp, or has little loss, is the plasmon at 12.45 eV.", "Up to 8 eV, the mean ε₂ of the transitions between bands has a local peak of 11 at 3.9 eV. For light polarised across c, the ε₂ of the transitions between bands is already over 1 at 0.3 eV, the lowest energy that is looked at, so no onset is given. A clear window, in which it stays under 1 just above the plasmon, is looked for only where the plasmon lies under 5 eV.", "At 633 nm, by axis, ε is −8.7 + 12i across c and −3.7 + 14i along c. Depending on the polarisation, it reflects 64% across c and 54% along c, a contrast of 10 points.", "Between 0.5 and 5 eV, a small sphere of it in water absorbs with its most prominent peak at 3.29 eV, where its cross-section for each volume is 38 μm² per μm³ and ε is −0.94 + 6.5i for the polarisation that absorbs most. By 5 eV that cross-section has risen further, to 78. The sphere's plasmon needs ε₁ near −3.5 and a small ε₂.", "From 2.40 eV to 3.44 eV, ε₁ is negative for one polarisation and positive for another, and that is the widest of several such stretches. But to count as hyperbolic it has to be larger in size than ε₂ in both, and no such range is 0.05 eV wide. Within that stretch it comes nearest at 2.92 eV, where ε is −3.0 + 7.6i across c and 3.3 + 8.1i along c."]}, "run_times": {"this_property": ["r²SCAN single point with independent-particle optics (4 atoms, 700 k-points, 175-point k-mesh for the optics, 68 bands, k·p interpolation between the k-points): 30 s on 4 vCPUs (AMD EPYC)."]}}